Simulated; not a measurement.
{"material": "amorphous Zr₂Al₂O₇", "defect": "interstitial O", "method": "These results are calculated by density functional theory, in the hybrid HSE06 unless a key names another functional. The film is modelled by 6 periodic cells, with no surface, which were chosen from 8 for a low energy and a wide gap. First the learned potential PET-MAD-S 1.6 quenched them from the melt at about 60 K/ps, with springs to keep hot anions from pairing. r²SCAN then aged each by keeping whichever of over 100 local disturbances lowered it, and r²SCAN+rVV10 relaxed it to zero stress. Plain r²SCAN then relaxed its atoms once more. Each site is a random hollow of a cell. The film only relaxes about the defect, and isn't melted or annealed with it. The search can move the defect by a bond or more, and to another place at each charge. Our plane-wave PAW DFT code relaxed each charge at fixed volume and spin, first in r²SCAN (500 eV) from distorted starts and from the neighbouring charges' structures, and then in HSE06 (450 eV) from the best of those, at Γ. Spin–orbit coupling and zero-point motion are left out. Charged cells have Kumagai and Oba's correction, and vertical levels that of Gake et al., both in our own code, with the film's dielectric constants from perturbation theory in r²SCAN, at Γ in one to three of its cells.", "known_error": "In our tests, mostly on vacancies, H and main-group guests in oxides and nitrides, a site's thermodynamic level in HSE06 moved by 0.05 eV in VASP at the same structures (root mean square), by 0.2 in a cell four times as large, and by 0.2 with 60% more starts, which moved a mean of six sites by 0.1. Most hardly moved, and a few by 1 eV or more. Those starts moved HSE06's vertical levels by 0.4 eV, and formation energies in both HSE06 and r²SCAN by 0.2, apart from two sites in Si₃N₄. Where we compared them, HSE06's gaps of such cells lay from about 1.5 eV under measured ones (SiO₂ and AlN) to about 1 over (Nb₂O₅), so whether a level near an edge is in a real film's gap isn't settled.", "check_against_measurements": "In HSE06, eleven vertical levels in amorphous oxides were 0.9 eV from measured absorption, photoemission and detrapping energies (root mean square), which misses our bar of 0.6, though an absorption also has the attraction that these leave out. The error in a change was 1.2 eV, against 2.1 for predicting none. HSE06's thermodynamic levels in two silicate glasses failed against redox potentials in melts: under 80% of pairs were in order, and changes were worse than predicting none. A melt compensates each charge and these cells don't, and the errors follow the defect's charge, by about 1 eV for each unit.", "definitions": "A level is the Fermi level at which two relaxed charges are equal in energy, whatever barrier lies between them. A vertical level keeps the atoms of its first charge, and has no attraction between electron and hole. Each method's edges are its own highest filled and lowest empty levels of the same cell with nothing added. They can be tail states, and they and the film's own traps can lie on the miscoordinated atoms that a fast quench leaves. U is the level at which a charge gains an electron less that at which it loses one. It is given only at sites where every carrier is on or beside the defect, so its mean needn't be the difference of the mean levels. A carrier counts as spread if under about half of it lies in a sphere of 15 atoms' volume. So small a cell can't hold a shallow, hydrogen-like state. A state with no unpaired electron is spin-restricted. Each method has its own state of each charge, which is the lowest that it found, except that one with a spread carrier has to be 0.7 eV lower to count, and one with a carrier trapped elsewhere 0.5 eV. Charges that weren't tried can be lower, as the film itself can trap further carriers. A bond is any contact within 0.45 Å of the covalent radii's sum that no third atom bridges at over 80°. Formation energies have the Fermi level at the method's own valence edge, and exchange atoms with O₂ molecules. They leave out what the glass itself gained, where undoing the defect shows a gain. An atom's spin or share is that in its Voronoi cell.", "charges_tried": ["+1", "0", "−1", "−2"], "site": "1 of 6", "place_angstrom": [9.19, 3.41, 9.24], "the_host_cells_atoms_by_number_of_bonds_in_r2scan": {"Al": {"4": 6, "5": 12, "6": 2}, "O": {"3": 49, "4": 20, "5": 1}, "Zr": {"5": 1, "6": 5, "7": 11, "8": 3}}, "structure_before_relaxing_made_from_the_r2scan_host": {"lattice_angstrom": [[10.687, 0.014, -0.02], [0.013, 10.925, -0.003], [-0.019, -0.003, 10.468]], "positions_angstrom": {"Al1": [6.76, 8.61, 7.38], "Al2": [6.93, 5.65, 7.02], "Al3": [1.57, 10.05, 5.78], "Al4": [-0.47, 3.11, 3.59], "Al5": [4.49, 10.68, 9.73], "Al6": [6.2, 10.56, 2.06], "Al7": [4.22, 9.47, 6.69], "Al8": [9.28, 9.75, 7.52], "Al9": [1.66, 5.19, 5.63], "Al10": [7.29, 9.53, 4.71], "Al11": [7.59, 9.87, 10.31], "Al12": [4.49, 6.7, 8.56], "Al13": [7.41, 6.09, 4.16], "Al14": [9.52, 4.32, 1.08], "Al15": [3.92, 2.64, 0.07], "Al16": [1.07, 5.98, 2.55], "Al17": [9.47, 0.79, 5.26], "Al18": [6.32, 3.26, 4.87], "Al19": [4.49, 6.58, 5.16], "Al20": [0.92, 8.93, 2.6], "O21": [3.4, 10.61, 5.44], "O22": [5.0, 8.1, 7.64], "O23": [8.96, 2.8, 2.08], "O24": [4.42, 8.3, 1.84], "O25": [9.03, 2.48, 4.87], "O26": [7.28, 6.44, 2.33], "O27": [1.85, 5.67, 0.85], "O28": [8.64, 0.37, 6.73], "O29": [8.76, 5.89, 5.44], "O30": [1.59, 9.46, 4.12], "O31": [7.3, 7.07, 8.02], "O32": [1.84, 4.18, 7.26], "O33": [-0.1, 4.56, 2.58], "O34": [3.35, 9.39, 9.82], "O35": [4.6, 3.74, 5.22], "O36": [5.9, 10.43, 0.28], "O37": [7.5, 9.87, 8.48], "O38": [0.56, 0.66, 5.73], "O39": [7.86, 1.96, 8.69], "O40": [0.34, 3.85, 5.24], "O41": [8.67, 10.65, 4.12], "O42": [4.57, 6.05, 3.49], "O43": [3.37, 0.95, -0.08], "O44": [6.15, 1.55, 5.48], "O45": [7.76, 4.23, 10.83], "O46": [3.23, 2.04, 6.56], "O47": [9.56, 6.17, 0.76], "O48": [4.72, 6.81, 10.28], "O49": [3.39, 5.73, 6.22], "O50": [5.83, 9.82, 3.61], "O51": [10.38, 10.58, 8.75], "O52": [10.85, 1.46, 3.15], "O53": [6.22, 6.38, 5.51], "O54": [2.86, 2.98, 1.46], "O55": [1.32, 1.43, 8.67], "O56": [3.83, 11.28, 2.9], "O57": [-0.14, 3.57, 10.28], "O58": [8.04, 7.96, 3.96], "O59": [2.02, 7.59, 2.29], "O60": [8.65, 0.41, 0.11], "O61": [5.28, 2.63, 3.27], "O62": [5.44, 5.22, 8.05], "O63": [10.5, 7.3, 3.24], "O64": [6.11, 9.84, 6.15], "O65": [4.06, 8.25, 5.14], "O66": [10.73, 9.19, 6.3], "O67": [0.7, 6.62, 6.08], "O68": [2.1, 5.26, 3.86], "O69": [5.67, 2.58, 10.62], "O70": [5.45, 2.52, 7.94], "O71": [8.13, 8.13, -0.07], "O72": [1.08, 8.46, 9.91], "O73": [8.28, 4.87, 8.16], "O74": [7.13, 3.94, 6.31], "O75": [0.46, 0.96, 0.63], "O76": [10.11, 9.51, 1.95], "O77": [4.85, 10.79, 8.02], "O78": [7.09, 1.13, 2.26], "O79": [2.7, 6.63, 8.82], "O80": [5.02, 4.55, 1.55], "O81": [10.09, 2.78, 7.62], "O82": [0.17, 5.92, 8.7], "O83": [8.25, 8.75, 6.21], "O84": [7.69, 9.65, 1.75], "O85": [3.33, 3.76, 9.31], "O86": [1.99, 10.05, 1.59], "O87": [2.6, 2.41, 3.89], "O88": [2.4, 9.23, 7.21], "O89": [7.17, 4.32, 3.7], "O90": [9.74, 8.08, 8.17], "Zr91": [3.94, 3.85, 7.23], "Zr92": [2.01, 1.23, 2.18], "Zr93": [6.78, 3.53, 9.09], "Zr94": [1.47, 4.69, 9.6], "Zr95": [6.59, 0.8, 7.35], "Zr96": [9.14, 0.49, 2.08], "Zr97": [9.2, 3.98, 6.33], "Zr98": [3.71, 4.08, 3.12], "Zr99": [3.67, 9.29, 3.45], "Zr100": [9.92, 1.6, 9.38], "Zr101": [9.8, 7.68, 5.22], "Zr102": [2.82, 7.72, 0.36], "Zr103": [8.96, 6.59, 9.25], "Zr104": [1.26, 2.2, 6.86], "Zr105": [5.43, 6.49, 1.69], "Zr106": [4.16, 1.43, 4.74], "Zr107": [1.51, 10.52, 9.91], "Zr108": [8.81, 7.86, 1.89], "Zr109": [6.8, 3.1, 1.9], "Zr110": [1.06, 7.73, 7.9], "O111": [9.19, 3.41, 9.24]}}, "gap_in_hse06_ev": 5.54, "gap_in_r2scan_ev": 4.32, "levels": [{"charges": "+1/0", "above_valence_edge_in_hse06_ev": 1.01, "below_conduction_edge_in_hse06_ev": 4.54, "above_valence_edge_in_r2scan_ev": 0.25, "notes_on_hse06": ["Here a carrier lies mainly on the film's atoms beyond the defect's first neighbours at charge +1, in a trap that the film has anyway or that the defect made, or the defect has moved."]}, {"charges": "0/−1", "above_valence_edge_in_hse06_ev": 2.34, "below_conduction_edge_in_hse06_ev": 3.2, "above_valence_edge_in_r2scan_ev": 1.32}, {"charges": "−1/−2", "above_valence_edge_in_hse06_ev": 1.98, "below_conduction_edge_in_hse06_ev": 3.56, "above_valence_edge_in_r2scan_ev": 1.16}, {"charges": "0/−2", "above_valence_edge_in_hse06_ev": 2.16, "below_conduction_edge_in_hse06_ev": 3.38, "above_valence_edge_in_r2scan_ev": 1.24}], "vertical_levels": [{"from_charge": "−1", "to_charge": "−2", "above_valence_edge_in_hse06_ev": 3.95, "below_conduction_edge_in_hse06_ev": 1.6}], "u_by_charge_in_hse06_ev": {"−1": -0.36}, "states_in_hse06": [{"charge": "+1", "unpaired_electrons": 1, "carriers": "some trapped elsewhere in the film", "lowest_of_the_charges_tried_at_fermi_levels": "below 1.01 eV", "formation_energy_in_hse06_ev": -0.68, "formation_energy_in_r2scan_ev": -0.16, "correction_included_in_hse06_ev": 0.18, "bonds_of_the_added_O": "O at 1.44, Al at 1.95, Zr at 2.22, Zr at 2.27 Å", "O_atoms_that_moved_over_1.2_angstrom_and_may_have_moved_the_defect": 2, "new_bonds_between_anions": ["O45–O111 at 1.44 Å"], "atoms_with_most_spin": [{"atom": "O51", "spin": 0.52, "from_the_added_atom_angstrom": 5.7, "bonds": "Al at 1.95, Zr at 2.14, Zr at 2.21 Å"}, {"atom": "O55", "spin": 0.47, "from_the_added_atom_angstrom": 5.7, "bonds": "Zr at 2.14, Zr at 2.19, Zr at 2.23 Å"}], "unpaired_electrons_tried_in_either_method": [1, 3], "starts": {"HSE06": 2, "r²SCAN": 21}, "largest_force_ev_per_angstrom": 0.017, "relaxed_positions_of_atoms_that_moved_over_0.15_angstrom": {"O45": [7.03, 5.37, 10.35], "O55": [1.22, 1.19, 8.53], "Zr104": [1.21, 2.25, 6.67], "Zr105": [5.49, 6.39, 1.59], "O111": [7.78, 4.28, 10.93]}}, {"charge": "0", "unpaired_electrons": 0, "carriers": "on or beside the defect", "lowest_of_the_charges_tried_at_fermi_levels": "above 1.01 eV and below 2.16 eV", "formation_energy_in_hse06_ev": 0.33, "formation_energy_in_r2scan_ev": 0.1, "bonds_of_the_added_O": "O at 1.44, Al at 1.96, Zr at 2.22, Zr at 2.27 Å", "O_atoms_that_moved_over_1.2_angstrom_and_may_have_moved_the_defect": 2, "new_bonds_between_anions": ["O45–O111 at 1.44 Å"], "unpaired_electrons_tried_in_either_method": [0, 2], "starts": {"HSE06": 2, "r²SCAN": 23}, "largest_force_ev_per_angstrom": 0.012, "relaxed_positions_of_atoms_that_moved_over_0.15_angstrom": {"O45": [7.04, 5.37, 10.34], "O111": [7.79, 4.27, 10.92]}}, {"charge": "−1", "unpaired_electrons": 1, "carriers": "on or beside the defect", "formation_energy_in_hse06_ev": 2.67, "formation_energy_in_r2scan_ev": 1.41, "correction_included_in_hse06_ev": 0.03, "bonds_of_the_added_O": "Al at 1.83, Zr at 2.10, Zr at 2.10 Å", "O_atoms_that_moved_over_1.2_angstrom_and_may_have_moved_the_defect": 2, "atoms_with_most_spin": [{"atom": "O45", "spin": 0.78, "from_the_added_atom_angstrom": 2.2, "bonds": "Zr at 2.25, Zr at 2.32, Zr at 2.40 Å"}, {"atom": "O111", "spin": 0.19}], "unpaired_electrons_tried_in_either_method": [1], "starts": {"HSE06": 1, "r²SCAN": 20}, "largest_force_ev_per_angstrom": 0.014, "relaxed_positions_of_atoms_that_moved_over_0.15_angstrom": {"O45": [6.81, 5.64, 10.21], "O48": [4.58, 6.85, 10.21], "Zr105": [5.5, 6.38, 1.49], "O111": [7.95, 3.91, 10.84]}}, {"charge": "−2", "unpaired_electrons": 0, "lowest_of_the_charges_tried_at_fermi_levels": "above 2.16 eV", "formation_energy_in_hse06_ev": 4.64, "formation_energy_in_r2scan_ev": 2.58, "correction_included_in_hse06_ev": 0.21, "bonds_of_the_added_O": "Al at 1.87, Zr at 2.10, Zr at 2.27, Zr at 2.40 Å", "O_atoms_that_moved_over_1.2_angstrom_and_may_have_moved_the_defect": 2, "unpaired_electrons_tried_in_either_method": [0], "starts": {"HSE06": 2, "r²SCAN": 10}, "largest_force_ev_per_angstrom": 0.018, "relaxed_positions_of_atoms_that_moved_over_0.15_angstrom": {"Al5": [4.46, 10.84, 9.79], "Al12": [4.4, 6.73, 8.43], "Al14": [9.73, 4.19, 1.08], "Al15": [3.98, 2.91, 0.26], "Al19": [4.49, 6.5, 5.01], "O23": [9.07, 2.8, 2.27], "O27": [1.82, 5.83, 0.81], "O33": [0.07, 4.51, 2.56], "O34": [3.28, 9.57, 9.82], "O42": [4.7, 5.89, 3.36], "O43": [3.44, 1.14, 0.09], "O45": [6.75, 5.35, 10.41], "O47": [9.43, 6.0, 0.78], "O48": [4.58, 6.97, 10.15], "O54": [2.69, 3.04, 1.52], "O57": [0.15, 3.55, 10.29], "O74": [7.15, 4.0, 6.15], "O80": [4.65, 4.45, 1.34], "Zr93": [6.79, 3.65, 9.2], "Zr100": [9.77, 1.77, 9.46], "Zr103": [8.8, 6.54, 9.28], "Zr105": [5.53, 6.24, 1.32], "Zr109": [6.98, 2.99, 1.87], "O111": [8.34, 3.35, 10.58]}}]}